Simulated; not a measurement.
{"formula": "Ra2AcSbO6", "space_group": "R-3", "property": "relaxed structure and formation energy", "method": {"name": "r²SCAN", "program": "dft", "known_error": "On oxides and halides in our tests, it missed measured formation enthalpies by 0.07 eV per atom and volumes by 1% on average."}, "notes": ["A learned potential took the relaxation's first steps, and DFT finished it. No distortion of lower symmetry was looked for, except any that an order of spins or orbitals brings, so the crystal may be unstable against one.", "The values with spin–orbit coupling rest on a further run, with no atom moved. All the others leave it out.", "The hull is built from a list of measured and predicted phases of these elements, in the same method. Most of those were relaxed by a learned potential and then loosely by DFT, which in a few left the potential's cell as it was.", "The formation energy is relative to bcc Ra, fcc Ac, rhombohedral Sb and O₂ molecules.", "Nearly all the compounds of Ra from which the hull is built are copies of like elements' compounds, so a missing competing phase is likelier than usual.", "Radium and actinium have no stable isotopes, so this crystal is radioactive.", "The gap in r²SCAN is typically 20 to 30% too narrow, by our tests.", "With spin–orbit coupling a gap in r²SCAN is usually too narrow, so it needn't be nearer the real one than the gap without."], "caution": "Some of these results are doubtful; see the notes after them.", "values": {"formation_energy_eV_per_atom": -2.762, "energy_above_hull_meV_per_atom": 0, "cohesive_energy_eV_per_atom": 5.37, "band_gap_eV": 4.23, "gap_is_direct": false, "least_direct_gap_eV": 4.32, "density_g_per_cm3": 8.6, "volume_Å3_per_atom": 17.33, "magnetic_order": "none", "formation_energy_with_spin_orbit_eV_per_atom": -2.756, "band_gap_with_spin_orbit_eV": 4.09, "least_direct_gap_with_spin_orbit_eV": 4.33, "dimensions_of_bonding": 3, "is_polar": false, "nearest_neighbours_Å": {"Sb–O": 2.01, "Ac–O": 2.44, "Ra–O": 2.92}, "neighbours": {"Ra": "12 O at 2.92 to 3.37 Å [distorted RaO₁₂ cuboctahedron]", "Ac": "6 O at 2.44 Å [AcO₆ octahedron]", "Sb": "6 O at 2.01 Å [SbO₆ octahedron]", "O": "1 Sb at 2.01 Å, 1 Ac at 2.44 Å and 4 Ra at 2.92 to 3.37 Å"}, "shortest_distances_of_other_pairs_Å": {"Ra–Sb": 3.79, "Ra–Ac": 3.83}, "lowest_mixture_of_other_formulas": [{"formula": "Ra4Sb2O9", "space_group": "P6_3/mmc", "share_of_atoms": 0.75, "formation_energy_eV_per_atom": -2.391, "structure_is_by_analogy": true}, {"formula": "Ac2O3", "space_group": "P-3m1", "share_of_atoms": 0.25, "formation_energy_eV_per_atom": -3.6, "structure_is_from": "the Materials Project"}], "energy_above_that_mixture_meV_per_atom": -69}, "structure": {"cell": {"a": 6.276, "c": 15.237}, "sites": [["Ra", "6c", 0, 0, 0.2512], ["Ac", "3a", 0, 0, 0], ["Sb", "3b", 0, 0, 0.5], ["O", "18f", 0.0347, 0.4816, 0.2425]], "relaxed_in": "r²SCAN", "before_relaxation": {"source": "a guess, made by putting other elements into another crystal's structure, with its cell estimated from like compounds, by learned potentials and a fit to DFT's volumes", "space_group": "R-3", "cell": {"a": 6.311, "c": 15.222}, "sites": [["Ra", "6c", 0, 0, 0.2516], ["Ac", "3a", 0, 0, 0], ["Sb", "3b", 0, 0, 0.5], ["O", "18f", 0.0327, 0.4783, 0.2439]]}}, "notes_on_the_results": {"notes": ["Through its 12 O, Ra shares faces with 6 Ra, 4 Ac and 4 Sb, and corners with 12 Ra. Through its 6 O, Ac shares faces with 8 Ra, and corners with 6 Sb. Through its 6 O, Sb shares faces with 8 Ra, and corners with 6 Ac.", "Another structure of this formula, one built by analogy with a form of Ba₂SmSbO₆, in space group Fm-3m, lies 2 meV per atom above the crystal, which counts as a tie, and has nearly the same volume.", "The relaxed crystal is itself among the listed phases, one built by analogy with a form of Ba₂LaSbO₆.", "No moments survive from a start with parallel spins.", "The band gap is indirect, from a point near k = (0.71, −0.33, 0.05) to Γ. The least direct gap lies at Γ. Here k is in the reciprocal axes of the conventional cell."]}, "run_times": {"relaxation_and_ground_state": ["The learned potential PET-MAD, first guess at the structure, which DFT may not use (10 atoms): 14 s on 4 vCPUs (AMD EPYC).", "r²SCAN single point, 3 runs (10 atoms): from 10 s (50 k-points) to 32 s (4×4×4 k-mesh, spin-polarised) on 4 vCPUs (Intel Xeon), summing to 70 s.", "r²SCAN relaxation (10 atoms, 4×4×4 k-mesh, 5 steps): 47 s on 4 vCPUs (Intel Xeon).", "r²SCAN single point with band energies, 2 runs (10 atoms, 4×4×4 k-mesh): 17 s (bands at 18 k-points) and 35 s (bands at 81 k-points) on 4 vCPUs (Intel Xeon).", "r²SCAN+SOC single point with band energies, 2 runs (10 atoms, 50 k-points): 21 s (bands at 11 k-points) and 2.4 min (with a search for the band edges over many further k-points) on 16 vCPUs (Intel Xeon).", "Together these used 56 vCPU-minutes."]}}